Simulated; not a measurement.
{"reaction": "Rh(hfac)3 + H2 → RhH(hfac)2 + Hhfac", "what": "Exchange of hfac in tris(hexafluoroacetylacetonato)rhodium with H2, in the gas", "ligands": {"hfac": "hexafluoroacetylacetonato"}, "about": "Each species is calculated as one uncharged molecule in vacuum, in its lowest form found, whatever its form in a real solid, liquid or vapour. Molecules are chosen to fill series, and some have never been made.", "series": ["Exchange of X in RhX3 with H2, in the gas"], "method": {"program": "The DFT code, in Gaussian basis sets, with all electrons and scalar relativity (X2C).", "structures": "Shapes, conformers and spins were searched with the learned potential OrbMol-v2. The lowest few of each spin were then relaxed in PBE0-D3(BJ), which also gave the harmonic vibrations. That used x2c-TZVPPall on C and H, and the energies' basis on other atoms.", "energies": "Single points on those structures, each with a search for lower electronic states, in x2c-TZVPPall (quadruple zeta from K on) with added diffuse functions, and with no counterpoise correction. Open shells are unrestricted, and so is a singlet where that lowers it. Each species has the spin that is lowest in ωB97M-V, which is the main method. ωB97M(2) is a double hybrid. Its second-order term can fail badly for a partly filled d shell, above all in the first row.", "thermal_terms": "An ideal gas at 1 bar, of rigid rotors with PBE0-D3(BJ)'s unscaled harmonic vibrations. The entropy of modes under about 100 cm⁻¹ is damped by Grimme's formula. Only one conformer counts, so entropies and free energies of floppy molecules are rough. All the methods share these terms, and the spin–orbit shift.", "charges_and_bond_orders": "Intrinsic charges and spin populations come from the DFT code's own form of intrinsic atomic orbitals, and bond orders are Wiberg–Mayer indices in similar orbitals.", "spin_orbit_coupling": "Its shift is that of self-consistent two-component PBE0, in a triple-zeta basis with spin–orbit core potentials on heavy atoms. A light degenerate radical has its first-order lowering instead, and a free F, Cl or Br atom has its hydride's shift plus that lowering (an atom's from the DFT code's built-in PBE atom)."}, "check_against_measurements": "This reaction counts as unchecked, as the check had too few cases like it. On 30 measured exchange enthalpies (nearly all the mean, per ligand, of replacing all of a centre's halides, methyls or hydrides with HF or water), ωB97M-V is off by a mean of 5 kJ/mol (11%), and passes the marks that were set beforehand.", "check_of_the_search": "Of 139 random reactions that were searched again, with 2.5 times the effort and other random starts, 0 of 263 species and 2 of 32 saddles came out over 4 kJ/mol lower. The largest fall in a barrier was 41 kJ/mol (13%). The reaction enthalpies moved by a mean of 0.1 kJ/mol (0.04%). That leaves out 1 whose repeat hadn't ended.", "products_less_reactants": {"enthalpy_at_298_K_kJ_per_mol": {"ωB97M-V": 61.7, "PBE0-D3(BJ)": 54.4, "r²SCAN-D4": 87.4, "ωB97M(2)": 80.1}, "agreement": "The 4 values agree on its sign. They span 33 kJ/mol, or 53% of ωB97M-V's.", "its_parts_kJ_per_mol": {"ωB97M-V electronic energy": 49.5, "spin–orbit shift": 0.4, "PBE0-D3(BJ) zero-point energy": 19.0, "heating to 298 K": -7.2}, "PBE0-D3(BJ)_entropy_at_298_K_J_per_mol_K": 104, "ωB97M-V_Gibbs_energy_at_1_bar_kJ_per_mol": {"298 K": 31, "500 K": 9, "700 K": -12}, "D3(BJ)_dispersion's_part_of_PBE0's_value_kJ_per_mol": 23.2}, "barrier": {"path": "One step, in the reactant's spin, in which one molecule of the co-reactant binds to the centre, and passes a hydrogen to the leaving ligand's donor atom. No other mechanism was searched, and one may be faster. Oxidative addition followed by reductive elimination, a common path on a centre with d electrons to spare, wasn't searched.", "search": "It's the lowest found in 32 tries with the learned potential OrbMol-v2, refined in PBE0-D3(BJ). It was followed downhill to both sides in PBE0-D3(BJ) too.", "check_against_measurements": "This kind of step is unchecked, as the check had no such case. A check on 9 measured activation energies (of β-hydride elimination from alkyls of B, Al and Ga, and of the decay of SiH4, Si2H6 and GeH4) missed its marks, as only 5 gave a saddle in PBE0. With ωB97M-V added for such saddles, 9 of the same cases give one, and ωB97M-V is off by a mean of 10 kJ/mol (6.3%), and most on Si2H6, whose saddle lies under its products. Its changes between like molecules are 83% off, and too few are clear for a verdict.", "from_the_separate_reactants_to_the_saddle_without_tunnelling": {"enthalpy_at_298_K_kJ_per_mol": {"ωB97M-V": 149.4, "PBE0-D3(BJ)": 153.8, "r²SCAN-D4": 153.7, "ωB97M(2)": 158.5}, "agreement": "The 4 values agree on its sign. They span 9 kJ/mol, or 6% of ωB97M-V's.", "its_parts_kJ_per_mol": {"ωB97M-V electronic energy": 147.8, "spin–orbit shift": -0.5, "PBE0-D3(BJ) zero-point energy": 6.3, "heating to 298 K": -4.2}, "PBE0-D3(BJ)_entropy_at_298_K_J_per_mol_K": -87, "ωB97M-V_Gibbs_energy_at_1_bar_kJ_per_mol": {"298 K": 175, "500 K": 194, "700 K": 213}, "D3(BJ)_dispersion's_part_of_PBE0's_value_kJ_per_mol": -10.2}, "saddle_in_PBE0-D3(BJ)": {"imaginary_wavenumber_cm⁻¹": 335, "breaking": [{"bond": "H–H", "length_Å": 0.759, "order": 0.89}, {"bond": "Rh–O", "length_Å": 2.776, "order": 0.07}], "forming": [{"bond": "O–H", "length_Å": 1.907, "order": 0.03}, {"bond": "Rh–H", "length_Å": 2.247, "order": 0.06}], "moving_hydrogen's_intrinsic_charge_e": 0.06, "centre's_intrinsic_charge_e": 1.26, "atoms_Å": "Rh 0.000 0.000 0.000; F 1.550 -0.650 4.227; C 0.828 0.452 4.078; F 1.385 1.421 4.797; F -0.394 0.228 4.556; C 0.736 0.828 2.590; O 0.231 -0.115 1.916; C 1.166 2.072 2.177; C 1.073 2.502 0.855; C 1.527 3.927 0.496; F 2.072 4.551 1.537; F 2.424 3.884 -0.482; F 0.482 4.637 0.083; O 0.646 1.871 -0.137; H 1.577 2.743 2.912; F -3.789 1.628 2.023; C -4.043 0.839 0.982; F -5.079 0.064 1.291; F -4.386 1.602 -0.051; C -2.788 0.021 0.635; O -1.810 0.759 0.348; C -2.859 -1.364 0.664; C -1.780 -2.198 0.380; C -1.990 -3.722 0.427; F -1.738 -4.246 -0.768; F -3.236 -4.045 0.768; F -1.163 -4.265 1.312; O -0.604 -1.893 0.072; H -3.799 -1.820 0.926; F 3.907 2.095 -3.691; C 2.645 1.662 -3.764; F 1.855 2.728 -3.879; F 2.526 0.934 -4.873; C 2.224 0.828 -2.533; O 1.062 0.447 -2.525; C 3.212 0.541 -1.559; C 2.947 -0.260 -0.481; C 4.114 -0.691 0.419; F 5.294 -0.255 -0.018; F 4.173 -2.016 0.513; F 3.932 -0.198 1.652; O 1.853 -0.751 -0.054; H 4.223 0.878 -1.716; H -1.371 -0.237 -1.764; H -0.740 -0.042 -2.139"}}, "rates": {"method": "Transition-state theory for this one path, with no tunnelling or recrossing, for a free precursor molecule in 100 Pa of the co-reactant. It's capped where the step or its reverse would outrun the collisions of hard spheres 5 Å across. Oxidative addition followed by reductive elimination, a common path on a centre with d electrons to spare, wasn't searched. It's the forward rate alone, in the high-pressure limit, so a small molecule at a reactor's pressure can be far slower, and a surface far faster. The rates aren't checked against measurements, and an error of 10 kJ/mol changes one 8-fold at 300 °C. The methods share their entropies, whose error can be tenfold too, and isn't in the spread.", "200 °C": {"log10_of_the_rate_per_s": {"ωB97M-V": -11.2, "PBE0-D3(BJ)": -11.6, "r²SCAN-D4": -11.6, "ωB97M(2)": -12.2}, "spread_across_methods_in_powers_of_ten": 1.0, "in_ωB97M-V": {"set_by": "the saddle", "ΔH_kJ_per_mol": 149, "log10_of_the_prefactor_of_exp(−ΔH/RT)_per_s": 5.3}}, "300 °C": {"log10_of_the_rate_per_s": {"ωB97M-V": -8.2, "PBE0-D3(BJ)": -8.6, "r²SCAN-D4": -8.6, "ωB97M(2)": -9.1}, "spread_across_methods_in_powers_of_ten": 0.8, "in_ωB97M-V": {"set_by": "the saddle", "ΔH_kJ_per_mol": 149, "log10_of_the_prefactor_of_exp(−ΔH/RT)_per_s": 5.4}}, "400 °C": {"log10_of_the_rate_per_s": {"ωB97M-V": -6.2, "PBE0-D3(BJ)": -6.5, "r²SCAN-D4": -6.5, "ωB97M(2)": -6.9}, "spread_across_methods_in_powers_of_ten": 0.7, "in_ωB97M-V": {"set_by": "the saddle", "ΔH_kJ_per_mol": 150, "log10_of_the_prefactor_of_exp(−ΔH/RT)_per_s": 5.4}}}, "species": [{"species": "Rh(hfac)3", "name": "tris(hexafluoroacetylacetonato)rhodium", "formula": "C15H3F18O6Rh", "spin": "singlet", "spins_tried": ["singlet", "triplet", "quintet"], "starts_relaxed": {"by the learned potential": 46, "by DFT, until clearly higher": 6}, "in_PBE0-D3(BJ)": {"bonds_to_the_centre": [{"ligand": "hfac", "count": 3, "binds": "by 2 of its 2 possible donor atoms", "distances_Å": {"Rh–O": [1.987, 1.987]}, "sum_of_those_bonds'_orders": 0.84, "ligand's_intrinsic_charge_e": -0.42}], "angles_degrees": {"O–Rh–O": [88, 89, 95, 176]}, "centre's_charge_e": {"intrinsic": 1.24, "Bader": 1.55}, "dipole_moment_D": 0.0, "highest_filled_level_eV": -8.1, "orbital_gap_eV": 4.88, "zero_point_energy_kJ_per_mol": 540.8, "entropy_at_298_K_J_per_mol_K": 916, "strongest_harmonic_infrared_bands_[cm⁻¹,km/mol]": [[1210, 1149], [1236, 611], [1246, 1435], [1282, 1308], [1682, 1074]], "atoms_Å": "Rh 0.000 0.000 0.000; F 0.729 -0.851 4.499; C -0.037 0.203 4.236; F 0.269 1.166 5.103; F -1.308 -0.142 4.432; C 0.161 0.647 2.778; O -0.127 -0.265 1.965; C 0.611 1.937 2.524; C 0.811 2.439 1.245; C 1.323 3.880 1.085; F 1.513 4.480 2.259; F 2.481 3.877 0.430; F 0.448 4.599 0.389; O 0.635 1.878 0.136; H 0.814 2.580 3.363; F -4.284 1.322 1.129; C -4.184 0.692 -0.040; F -5.237 -0.112 -0.168; F -4.233 1.598 -1.011; C -2.854 -0.076 -0.102; O -1.864 0.688 0.014; C -2.882 -1.455 -0.266; C -1.739 -2.243 -0.322; C -1.892 -3.759 -0.521; F -1.274 -4.129 -1.641; F -3.168 -4.130 -0.610; F -1.341 -4.410 0.498; O -0.535 -1.899 -0.235; H -3.840 -1.938 -0.355; F 1.832 -0.107 -4.909; C 0.758 0.161 -4.169; F 0.401 1.421 -4.395; F -0.230 -0.635 -4.573; C 1.016 -0.053 -2.669; O 0.000 0.202 -1.977; C 2.271 -0.483 -2.259; C 2.604 -0.717 -0.930; C 4.031 -1.177 -0.593; F 4.790 -1.304 -1.679; F 3.995 -2.353 0.027; F 4.609 -0.292 0.216; O 1.891 -0.604 0.097; H 3.026 -0.644 -3.009"}}, {"species": "H2", "name": "hydrogen", "formula": "H2", "smiles": "[H][H]", "spin": "singlet"}, {"species": "RhH(hfac)2", "name": "bis(hexafluoroacetylacetonato)hydridorhodium", "formula": "C10H3F12O4Rh", "spin": "singlet", "spins_tried": ["singlet", "triplet", "quintet"], "starts_relaxed": {"by the learned potential": 46, "by DFT, until clearly higher": 7}, "in_PBE0-D3(BJ)": {"bonds_to_the_centre": [{"ligand": "H", "count": 1, "distances_Å": {"Rh–H": 1.488}, "bond_order": 0.89, "relaxed_force_constant_N_per_m": 328, "ligand's_intrinsic_charge_e": 0.05}, {"ligand": "hfac", "count": 2, "binds": "by 2 of its 2 possible donor atoms", "distances_Å": {"Rh–O": [1.986, 1.986]}, "sum_of_those_bonds'_orders": 0.82, "ligand's_intrinsic_charge_e": -0.47}], "angles_degrees": {"H–Rh–O": [91], "O–Rh–O": [87, 93, 178]}, "centre's_charge_e": {"intrinsic": 0.88, "Bader": 1.09}, "dipole_moment_D": 0.2, "highest_filled_level_eV": -7.62, "orbital_gap_eV": 4.44, "zero_point_energy_kJ_per_mol": 381.2, "entropy_at_298_K_J_per_mol_K": 703, "strongest_harmonic_infrared_bands_[cm⁻¹,km/mol]": [[1210, 971], [1241, 998], [1283, 896], [1521, 414], [1670, 685]], "atoms_Å": "Rh 0.000 0.000 0.000; H -0.922 0.347 -1.115; F -2.851 -3.636 -0.239; C -2.496 -3.290 0.997; F -3.562 -3.425 1.785; F -1.562 -4.139 1.418; C -1.946 -1.856 1.001; O -0.929 -1.734 0.275; C -2.589 -0.892 1.770; C -2.136 0.419 1.870; C -2.882 1.393 2.794; F -2.065 1.825 3.752; F -3.939 0.828 3.376; F -3.307 2.446 2.100; O -1.155 0.958 1.301; H -3.460 -1.180 2.333; F 2.848 3.660 0.174; C 2.455 3.306 -1.046; F 1.495 4.142 -1.437; F 3.490 3.452 -1.873; C 1.919 1.866 -1.033; O 0.972 1.717 -0.222; C 2.506 0.923 -1.869; C 2.113 -0.410 -1.897; C 2.857 -1.384 -2.824; F 3.381 -2.380 -2.114; F 3.845 -0.789 -3.492; F 2.011 -1.901 -3.712; O 1.200 -0.975 -1.247; H 3.317 1.234 -2.506"}}, {"species": "Hhfac", "name": "hexafluoroacetylacetone (enol)", "formula": "C5H2F6O2", "smiles": "O=C(/C=C(\\O)C(F)(F)F)C(F)(F)F", "spin": "singlet"}], "run_times": ["search over shapes, conformers and spins, with the learned potential OrbMol-v2, 4 runs (2 to 43 atoms): 10 to 577 s each on 4 vCPUs (AMD EPYC, Intel Xeon).", "PBE0-D3(BJ) relaxations and vibrations, in the DFT code (43 atoms): 1,680 s on 32 vCPUs (AMD EPYC).", "single points in four functionals, with PBE0's charges and bond orders, in the DFT code, 2 runs (43 to 45 atoms): 705 to 1,167 s each on 32 vCPUs (AMD EPYC).", "PBE0-D3(BJ) relaxations and vibrations, in the DFT code (2 atoms): 3 s on 4 vCPUs (AMD EPYC).", "single points in four functionals, with PBE0's charges and bond orders, in the DFT code (2 atoms): 10 s on 4 vCPUs (AMD EPYC).", "PBE0-D3(BJ) relaxations and vibrations, in the DFT code (30 atoms): 2,057 s on 16 vCPUs (AMD EPYC).", "single points in four functionals, with PBE0's charges and bond orders, in the DFT code (30 atoms): 594 s on 16 vCPUs (AMD EPYC).", "PBE0-D3(BJ) relaxations and vibrations, in the DFT code (15 atoms): 81 s on 8 vCPUs (AMD EPYC).", "single points in four functionals, with PBE0's charges and bond orders, in the DFT code (15 atoms): 58 s on 8 vCPUs (AMD EPYC).", "PBE0 single points without and with spin–orbit coupling, in the DFT code, 2 runs (43 to 45 atoms): 48 to 77 s each on 32 vCPUs (AMD EPYC).", "PBE0 single points without and with spin–orbit coupling, in the DFT code (2 atoms): 3 s on 4 vCPUs (AMD EPYC).", "PBE0 single points without and with spin–orbit coupling, in the DFT code (30 atoms): 51 s on 16 vCPUs (AMD EPYC).", "PBE0 single points without and with spin–orbit coupling, in the DFT code (15 atoms): 8 s on 8 vCPUs (AMD EPYC).", "search for the saddle point, with the learned potential OrbMol-v2 (45 atoms): 1,366 s on 4 vCPUs (AMD EPYC).", "PBE0-D3(BJ) saddle search and vibrations, in the DFT code (45 atoms): 1,738 s on 32 vCPUs (AMD EPYC)."]}